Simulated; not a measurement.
{"formula": "FeCoIr3", "space_group": "R3m", "property": "magnetocrystalline anisotropy and orbital moments", "method": {"name": "r²SCAN with spin–orbit coupling, in the projected form, by second variation, summed by tetrahedra", "program": "dft", "known_error": "On 20 ferromagnetic metals in our tests, given their measured structures and orders, it had the measured easy direction for 16 and the anisotropy constant within a factor of two for 10, but another order can reverse its sign. r²SCAN has no unique form for spins that can tilt. On 60 random magnets with small cells, in the DFT code but with smearing, older PAW data and coarser k-meshes, the spin–orbit part in its multicollinear form, which we trust less, differed from the projected form's by a median of 21%, and had the other sign for 6. In the projected form, second variation came within 10% of self-consistent runs for 56 of the 58 of those that had both."}, "notes": ["In the calculated order, spins are parallel out to 2.68 Å, and opposed in all of the Co–Fe pairs at 4.49 Å and in none of the Co–Co pairs at 4.64 Å. The real crystal's pattern can be another.", "With so heavy an element, second variation can be a third off a self-consistent result.", "The anisotropy is for 0 K, and includes the dipolar energy. We haven't tested the orbital moments against measurements.", "An element's sites are numbered as they come in the structure.", "The remaining notes are on the crystal's structure and ground state.", "r²SCAN puts the magnetic metals Cr, Fe and Co too low in energy beside many of their compounds, so one that has been made can seem unstable, most of all where that element is among its competing phases.", "r²SCAN can give a metal moments that are too large, or that the real one lacks, and can choose the wrong order."], "structure": {"cell": {"a": 2.682, "c": 32.022}, "sites": [["Fe", "3a", 0, 0, 0], ["Co", "3a", 0, 0, 0.2018], ["Ir", "3a", 0, 0, 0.3989], ["Ir", "3a", 0, 0, 0.6006], ["Ir", "3a", 0, 0, 0.8041]], "relaxed_in": "r²SCAN", "starting_structure": "a calculated one from the Alexandria database"}, "values": {"anisotropy_constant_MJ_per_m3": 7.92, "anisotropy_energy_meV_per_magnetic_atom": 1.6, "easy_axis": "c", "direction_is_clear_of_the_k_point_error": true, "spin_magnetisation_T": 0.15, "orbital_moments_μB": {"spins along c": {"Fe": 0.092, "Co": 0.105, "Ir1": 0.013, "Ir2": 0.005, "Ir3": 0.022}, "spins along a": {"Fe": 0.085, "Co": 0.064, "Ir1": 0.01, "Ir2": 0.027, "Ir3": 0.037}}}, "ground_state": {"method": "r²SCAN", "program": "dft", "energy_above_hull_meV_per_atom": 81, "magnetic_order": "ferrimagnetic"}, "notes_on_the_results": {"notes": ["Spin–orbit coupling is added to the collinear state by second variation. In r²SCAN the spin moments within atomic spheres are Fe 3.04, Co −2.04, Ir1 0.20, Ir2 −0.04, Ir3 −0.32 μB. The magnetic atoms are taken to be those of Fe and Co.", "The easy axis is c. Spins at right angles to it, along a, cost 1.64 meV per magnetic atom more, so K = 7.92 MJ/m³, to within about 0.27 from the k-points and how they are summed.", "In meV per magnetic atom, the energy along a less that along c is made of +1.87 from spin–orbit coupling in second variation with smearing, −0.08 from removing the smearing and −0.14 from the dipolar fields between the atoms (without a sample's shape). Half the change in each element's spin–orbit energy is Fe −0.14, Co +0.00, Ir +1.87. That splits what two elements cause together equally between them, and would add up to the first part if second order were exact.", "Orbital moments are means over a site's atoms, projected on orthogonalised (Löwdin) atomic orbitals, in second variation, and positive where parallel to the atom's spin.", "The anisotropy field 2|K|/M would be 128.7 T and the hardness 20.41, but no field, magnetic hardness or energy product is given as a value where μ₀M is under 0.2 T.", "The dipolar part is summed over the spin density of the run without spin–orbit coupling. It leaves out each atom's field on itself, taking an atom to be all the points that lie nearest to it.", "In its projected form, r²SCAN sees the spin density only along the direction that is being tested, so a tilt of the spins away from that direction has no exchange field.", "The finest k-mesh has 18,225 points. The directions' energies are summed on it by tetrahedra, which have no smearing but converge more slowly with the k-mesh. The density, the spin and orbital moments and the elements' shares have a Gaussian smearing of 0.1 eV. The PAW data and the cutoff, of 627 eV, are the defaults of the DFT code."]}, "run_times": {"this_property": ["r²SCAN single point (5 atoms, 675 k-points, spin-polarised): 28 s on 4 vCPUs (Intel Xeon).", "NumPy and SciPy, dipolar sum over the spin density: 3 s on 4 vCPUs (Intel Xeon).", "r²SCAN single point with force-theorem magnetic anisotropy, continued from the converged state, 2 runs (5 atoms, 675 k-points, spin-polarised): 3.6 min (5,400-point k-mesh for the non-self-consistent bands) and 7.9 min (18,225-point k-mesh for the non-self-consistent bands) on 4 vCPUs (Intel Xeon).", "Together these used 48 vCPU-minutes."]}}